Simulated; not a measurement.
{"formula": "CrSnF4", "space_group": "I4_1md", "property": "magnetic ground state among collinear orders", "method": {"name": "r²SCAN+U (U = 1 eV on Cr)", "program": "dft", "known_error": "On oxides and halides with a U in our tests, it told rightly whether a magnet has a net moment or is an antiferromagnet in 158 of 184, missed measured ordered moments by 0.3 μB on average, and gave an order to 10 of 11 that really have none. Its competing phases and elements may have used any of our builds. Put on one zero, their energies agreed within 0.13 meV per atom in nine of ten, but about one magnetic run in fifty ended in another state."}, "notes": ["The moments are spins alone, and a site's is that within a sphere whose radius is about 0.4 of its atom's shortest bond.", "The values with spin–orbit coupling rest on a further run, with no atom moved and the spins started along c. All the others leave it out.", "In our tests on five chlorides and bromides, the gap in r²SCAN with a U was up to 1.5 eV too narrow. We have tested no fluoride, whose gap may be several eV too narrow."], "caution": "Some of these results are doubtful; see the notes after them.", "values": {"magnetic_order": "ferromagnetic", "kind_of_order_is_decided_in_this_method": true, "net_moment_μB_per_formula_unit": 4.0, "magnetisation_T": 0.5, "site_moments_μB": {"Cr": 3.16}, "with_spin_orbit": {"sizes_of_spin_moments_μB": {"Cr": 3.16}, "net_spin_moment_μB_per_formula_unit": 4.0}, "without_it_on_the_same_k_points": {"sizes_of_spin_moments_μB": {"Cr": 3.16}, "net_spin_moment_μB_per_formula_unit": 4.0}, "list_of_orders": [{"order": "parallel spins", "energy_meV_per_magnetic_atom": 0}, {"order": "spins opposed in 1/4 of the Cr–Cr pairs at 4.03 Å and half at 6.25 Å", "energy_meV_per_magnetic_atom": 3.4}, {"order": "spins opposed in half of the Cr–Cr pairs at 4.03 Å and all at 6.25 Å", "energy_meV_per_magnetic_atom": 6.6}, {"order": "spins opposed in half of the Cr–Cr pairs at 4.03 Å and half at 6.25 Å", "energy_meV_per_magnetic_atom": 7.0}, {"order": "spins opposed in all of the Cr–Cr pairs at 4.03 Å and none at 6.25 Å", "energy_meV_per_magnetic_atom": 13.2}]}, "structure": {"cell": {"a": 7.194, "c": 7.246}, "sites": [["Cr", "4a", 0, 0, 0], ["Sn", "4a", 0, 0, 0.4953], ["F", "8b", 0, 0.2758, 0.0296], ["F", "8b", 0, 0.3216, 0.4916]], "relaxed_in": "r²SCAN+U (U = 1 eV on Cr)", "starting_structure": "a calculated one from the Alexandria database"}, "ground_state": {"method": "r²SCAN+U", "program": "dft", "energy_above_hull_meV_per_atom": 211}, "notes_on_the_results": {"notes": ["By their coarse meshes of k-points, the list's energies can be several meV off.", "Another structure of this formula, one from Alexandria in space group C2/c, lies 129 meV per atom below the crystal.", "The pairs that F bridges at over 140° are Cr–F–Cr at 4.03 Å (141°).", "This is the lowest state found from six collinear starts. The list's distances and energies, per Cr, are from rougher runs with fewer k-points, on the structure relaxed from parallel spins. With the full k-points, and relaxed only where that promised a gain, the best other state lies 3.4 meV per Cr higher. The list leaves out further states, from +9.7 up.", "The electrons with a U may settle in several states, and this is the lowest that a search found in this cell."]}}